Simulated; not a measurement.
{"formula": "Ba3ZnSb2O9", "space_group": "P-3m1", "property": "relaxed structure and formation energy", "method": {"name": "r²SCAN", "program": "dft", "known_error": "On oxides and halides in our tests, it missed measured formation enthalpies by 0.07 eV per atom and volumes by 1% on average. Its competing phases and elements may have used any of our builds. Put on one zero, their energies agreed within 0.13 meV per atom in nine of ten, but about one magnetic run in fifty ended in another state."}, "notes": ["A learned potential took the relaxation's first steps, and DFT finished it. No distortion of lower symmetry was looked for, except any that an order of spins or orbitals brings, so the crystal may be unstable against one.", "The values with spin–orbit coupling rest on a further run, with no atom moved. All the others leave it out.", "The hull is built from a list of measured and predicted phases of these elements, in the same method. Most of those were relaxed by a learned potential and then loosely by DFT, which in a few left the potential's cell as it was.", "A label such as Ba1 counts that element's sites, in the structure's order.", "The formation energy is relative to bcc Ba, hcp Zn, rhombohedral Sb and O₂ molecules.", "The gap of an oxide of Zn, Cd, In or tetravalent Sn in r²SCAN is often half the real one."], "structure": {"cell": {"a": 5.778, "c": 7.109}, "sites": [["Ba", "1a", 0, 0, 0], ["Ba", "2d", "1/3", "2/3", 0.3443], ["Zn", "1b", 0, 0, 0.5], ["Sb", "2d", "1/3", "2/3", 0.828], ["O", "3e", 0.5, 0, 0], ["O", "6i", 0.1707, 0.8293, 0.6772]], "relaxed_in": "r²SCAN", "before_relaxation": {"source": "a calculated one from the Open Quantum Materials Database", "space_group": "P-3m1", "cell": {"a": 5.794, "c": 7.134}, "sites": [["Ba", "1a", 0, 0, 0], ["Ba", "2d", "1/3", "2/3", 0.3444], ["Zn", "1b", 0, 0, 0.5], ["Sb", "2d", "1/3", "2/3", 0.8276], ["O", "3e", 0.5, 0, 0], ["O", "6i", 0.1698, 0.8302, 0.6762]]}}, "values": {"formation_energy_eV_per_atom": -2.318, "energy_above_hull_meV_per_atom": 0, "cohesive_energy_eV_per_atom": 4.87, "band_gap_eV": 0.98, "gap_is_direct": false, "least_direct_gap_eV": 1.12, "density_g_per_cm3": 6.99, "volume_Å3_per_atom": 13.7, "magnetic_order": "none", "formation_energy_with_spin_orbit_eV_per_atom": -2.313, "band_gap_with_spin_orbit_eV": 0.98, "least_direct_gap_with_spin_orbit_eV": 1.09, "dimensions_of_bonding": 3, "is_polar": false, "nearest_neighbours_Å": {"Sb–O": 1.95, "Zn–O": 2.12, "Ba–O": 2.86}, "neighbours": {"Ba1": "12 O (6 at 2.86 and 6 at 2.89 Å) [BaO₁₂ cuboctahedron]", "Ba2": "12 O (3 at 2.87, 6 at 2.89 and 3 at 2.96 Å) [BaO₁₂ cuboctahedron]", "Zn": "6 O at 2.12 Å [ZnO₆ octahedron]", "Sb": "6 O (3 at 1.95 and 3 at 2.07 Å) [SbO₆ octahedron]", "O1": "2 Sb at 2.07 Å (180° apart) and 4 Ba (2 at 2.89 and 2 at 2.96 Å)", "O2": "1 Sb at 1.95 Å, 1 Zn at 2.12 Å (Sb–O–Zn 177°) and 4 Ba (1 at 2.86, 1 at 2.87 and 2 at 2.89 Å)"}, "shortest_distances_of_other_pairs_Å": {"Ba–Sb": 3.44, "Ba–Zn": 3.51}, "lowest_mixture_of_other_formulas": [{"formula": "Ba4Sb2O9", "space_group": "P6_3/m", "share_of_atoms": 0.667, "formation_energy_eV_per_atom": -2.485, "structure_is_by_analogy": true}, {"formula": "BaSb2O6", "space_group": "P-31m", "share_of_atoms": 0.2, "formation_energy_eV_per_atom": -2.075, "structure_is_from": "the Materials Project"}, {"formula": "ZnO", "space_group": "P6_3mc", "share_of_atoms": 0.133, "formation_energy_eV_per_atom": -1.636, "structure_is_from": "the Materials Project"}], "energy_above_that_mixture_meV_per_atom": -28}, "measured": ["Measured on Ba3ZnSb2O9 (P63/mmc): volume 14.29 Å³/atom (diffraction)."], "notes_on_the_results": {"notes": ["Through its 12 O, Ba1 shares faces with 6 Ba, 2 Zn and 6 Sb, and corners with 12 Ba. Through its 12 O, Ba2 shares faces with 6 Ba, 3 Zn and 5 Sb, and corners with 12 Ba. Through its 6 O, Zn shares faces with 8 Ba, and corners with 6 Sb. Through its 6 O, Sb shares faces with 8 Ba, and corners with 3 Zn and 3 Sb (Sb–O–Sb 180°).", "Another structure of this formula, a measured one (COD 4000605) in space group P6_3/mmc, lies 4 meV per atom below the crystal, which counts as a tie, and its volume is about 5% larger.", "No moments survive from a start with parallel spins.", "The band gap is indirect, from A to Γ. The least direct gap lies at Γ."]}, "run_times": {"relaxation_and_ground_state": ["The learned potential PET-MAD, first guess at the structure, which DFT may not use (15 atoms): 14 s on 4 vCPUs (AMD EPYC).", "r²SCAN single point, 4 runs (15 atoms): from 10 s (72 k-points) to 15 s (288 k-points) on 4 vCPUs (AMD EPYC), summing to 51 s.", "r²SCAN relaxation (15 atoms, 100 k-points, 5 steps): 9 s on 16 vCPUs (AMD EPYC).", "r²SCAN single point with band energies (15 atoms, 135 k-points, bands at 75 k-points): 9 s on 16 vCPUs (AMD EPYC).", "r²SCAN single point with band energies (15 atoms, 135 k-points, bands at 6 k-points): 12 s on 4 vCPUs (AMD EPYC).", "r²SCAN+SOC single point with band energies (15 atoms, 72 k-points, bands at 9 k-points): 11 s on 16 vCPUs (AMD EPYC).", "Together these used 13 vCPU-minutes."]}}